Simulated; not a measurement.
{"series": "Hyperfine couplings: oxygen vacancies in amorphous In–Ga oxide (In:Ga = 1:2)", "what_changes": "the site", "about": "These values are gathered from the members' own records, and the series may have further members that aren't given here. A pair of members is compared in the methods that have both. The methods disagree on it if two put it in opposite orders, each by more than any stated margin, and it's otherwise too close to tell if one is within that margin. Signs are counted likewise. A percentage is null where the mean size is within the margin. Agreement between methods doesn't show that they're right.", "quantities": [{"quantity": "the standard deviation of the whole ESR pattern at charge +1, in mT", "methods_and_checks": ["Plane-wave PAW DFT in VASP 6.6.1, with the potentials In_d, Ga_d_GW, Zn, O and H, at 450 eV, in a periodic amorphous cell of about 72 metal atoms, made self-consistent at the one k-point (¼, ¼, ¼). Each run begins with a rough one in PBEsol, which in a charged cell gives a BRMIX warning, as it starts from neutral atoms. Every run is a single point at a structure that r²SCAN relaxed in our DFT code, in a cell that a learned potential had quenched. A defect's structure is a minimum from a search about one site. It needn't be the lowest there, nor its charge the stable one. The cell has one defect for about 100 O, and a uniform background cancels any charge. Its O are matched to the perfect film's by the least movement, which also names any vacant site, and a distance from the defect is from the nearest of that site and its H. r²SCAN and LAK are meta-GGAs, and HSE06 is a screened hybrid. A hyperfine coupling, as ESR or ENDOR sees it, is between the cell's one unpaired electron and a nucleus, with the atoms at rest, scalar relativity and no spin–orbit coupling. It has an isotropic (Fermi contact) part and a dipolar one, and its principal values include both. The core's polarisation is included for O, and left out for the metals. The nuclear g-factors are 5.586 for ¹H, −0.758 for ¹⁷O, 1.231 for ¹¹⁵In, 1.344 for ⁶⁹Ga and 0.350 for ⁶⁷Zn, from PySCF's table. An atom's spin is that within its own sphere, so the atoms' spins add up to less than one, and H's small sphere holds only about 37% of a neutral H atom's. The spread is the share of the atoms over which the spin lies, by the participation ratio of their spins' sizes. The pattern's standard deviation is that in field of all the ESR lines together, resolved splittings included, from the couplings of all the cell's In, Ga and H, taken as those isotopes, over all directions, at a g of 2 and in a much greater field. It isn't one line's width, and where one nucleus gives most of it, ESR may see separate lines. In, Ga and Zn count as bonded to O within 2.65, 2.35 and 2.5 Å, and to H within 2.45, 2.2 and 2.25, and H to O within 1.3. Such a form is almost never the stable one, and many sites have none. Of about 2,100, 99% lay over the mean of the two neighbouring charges in HSE06, and a neutral H atom by 1.7 to 3.2 eV. In eight small radicals in r²SCAN, each element's largest principal values were on average within 3% of those of PySCF with all electrons. In another, whose spin lies in a p orbital of O, r²SCAN's isotropic part there was 50% too large, and HSE06's 4%. At a Zn with spin in its d shell, the core's term that is left out can exceed the isotropic coupling. In six defects' cells in r²SCAN, four k-points moved the largest isotropic coupling by at most 3%, though in three the gap closed, so a larger cell, which wasn't tried, might not hold the electron so. LAK's and HSE06's values are at r²SCAN's structure, and would differ at their own. No second code has repeated a film. Against the largest principal values at ten nuclei, of interstitial Zn in ZnSe, H in CaF₂, muonium in MgO and the radicals ZnH, GaO and InO, HSE06's median miss was 5%, with eight within 30%, which passes our bars of 15% and three quarters. r²SCAN's was 5%, and LAK's 6%. But the only Ga and In among them, in GaO and InO, were 46 and 68% too small in HSE06, 30 and 44% in r²SCAN, and 10 and 12% in LAK. We found no measured coupling of a vacancy, or in a film."], "members": [{"member": "cell 1, site 135", "note": "Its form lies over another that a wider search found at its site.", "r²SCAN": 499.6, "LAK": 508.6, "HSE06": 522.9}, {"member": "cell 1, site 135, from a later search", "note": "Its form is shallow in r²SCAN, and may ionise in a larger cell.", "r²SCAN": 431.0, "LAK": 434.5, "HSE06": 450.6}, {"member": "cell 1, site 152", "note": "Its form lies over another that a wider search found at its site.", "r²SCAN": 166.1, "LAK": 170.7, "HSE06": 186.5}, {"member": "cell 1, site 152, from a later search", "r²SCAN": 60.4, "LAK": 58.8, "HSE06": 60.8}, {"member": "cell 1, site 165", "note": "Its form is shallow in r²SCAN, and may ionise in a larger cell.", "r²SCAN": 104.4, "LAK": 107.8, "HSE06": 106.8}, {"member": "cell 2, site 131", "r²SCAN": 122.2, "LAK": 113.9, "HSE06": 130.5}, {"member": "cell 2, site 159", "note": "Its form is shallow in r²SCAN, and may ionise in a larger cell.", "r²SCAN": 293.0, "LAK": 277.5, "HSE06": 310.9}, {"member": "cell 2, site 164", "r²SCAN": 204.3, "LAK": 188.2, "HSE06": 213.8}, {"member": "cell 2, site 166", "r²SCAN": 81.4, "LAK": 84.4, "HSE06": 82.6}, {"member": "cell 3, site 121", "r²SCAN": 117.0, "LAK": 109.7, "HSE06": 119.7}, {"member": "cell 3, site 99", "note": "Its form is shallow in r²SCAN, and may ionise in a larger cell.", "r²SCAN": 110.2, "LAK": 116.3, "HSE06": 114.9}, {"member": "cell 4, site 100", "r²SCAN": 157.1, "LAK": 149.1, "HSE06": 166.3}, {"member": "cell 4, site 116", "note": "Its form lies over another that a wider search found at its site.", "r²SCAN": 638.6, "LAK": 646.9, "HSE06": 670.2}, {"member": "cell 4, site 116, from a later search", "r²SCAN": 153.0, "LAK": 143.7, "HSE06": 160.6}, {"member": "cell 4, site 120", "r²SCAN": 72.3, "LAK": 70.8, "HSE06": 70.5}, {"member": "cell 4, site 93", "r²SCAN": 345.2, "LAK": 341.1, "HSE06": 363.4}, {"member": "cell 5, site 73", "r²SCAN": 135.9, "LAK": 134.6, "HSE06": 141.0}, {"member": "cell 5, site 87", "r²SCAN": 68.1, "LAK": 65.4, "HSE06": 68.8}, {"member": "cell 6, site 135", "note": "Its form is shallow in r²SCAN, and may ionise in a larger cell.", "r²SCAN": 51.7, "LAK": 48.5, "HSE06": 50.1}, {"member": "cell 6, site 160", "r²SCAN": 87.3, "LAK": 89.1, "HSE06": 88.3}, {"member": "cell 6, site 169", "r²SCAN": 73.2, "LAK": 74.5, "HSE06": 74.5}, {"member": "cell 6, site 92", "r²SCAN": 54.8, "LAK": 54.8, "HSE06": 55.4}, {"member": "cell 7, site 105", "note": "Its form is shallow in r²SCAN, and may ionise in a larger cell.", "r²SCAN": 130.2, "LAK": 137.2, "HSE06": 134.6}, {"member": "cell 7, site 131", "r²SCAN": 130.7, "LAK": 123.3, "HSE06": 137.9}, {"member": "cell 7, site 89", "r²SCAN": 68.5, "LAK": 68.3, "HSE06": 69.4}, {"member": "cell 8, site 115", "r²SCAN": 144.0, "LAK": 132.3, "HSE06": 149.9}, {"member": "cell 8, site 72", "r²SCAN": 233.5, "LAK": 217.8, "HSE06": 246.0}, {"member": "cell 8, site 95", "note": "Its form is shallow in r²SCAN, and may ionise in a larger cell.", "r²SCAN": 155.2, "LAK": 163.3, "HSE06": 162.6}], "agreement": {"margin": 1.0, "all methods": {"on_each_member's_sign": {"agree": 28, "disagree": 0}, "on_each_pair's_order": {"agree": 369, "disagree": 7, "too_close_to_tell": 2}}, "LAK against r²SCAN": {"on_each_member's_sign": {"agree": 28, "disagree": 0}, "on_each_pair's_order": {"agree": 369, "disagree": 6, "too_close_to_tell": 3}, "mean_difference": -2.06, "mean_absolute_difference_as_percent_of_the_mean_size": 3.5, "mean_absolute_difference_in_changes_between_members_as_percent_of_their_mean_size": 6.1}, "HSE06 against r²SCAN": {"on_each_member's_sign": {"agree": 28, "disagree": 0}, "on_each_pair's_order": {"agree": 375, "disagree": 0, "too_close_to_tell": 3}, "mean_difference": 7.88, "mean_absolute_difference_as_percent_of_the_mean_size": 4.7, "mean_absolute_difference_in_changes_between_members_as_percent_of_their_mean_size": 6.6}}}, {"quantity": "¹¹⁵In's isotropic coupling at the metal with the most spin at charge +1, in MHz", "methods_and_checks": ["Plane-wave PAW DFT in VASP 6.6.1, with the potentials In_d, Ga_d_GW, Zn, O and H, at 450 eV, in a periodic amorphous cell of about 72 metal atoms, made self-consistent at the one k-point (¼, ¼, ¼). Each run begins with a rough one in PBEsol, which in a charged cell gives a BRMIX warning, as it starts from neutral atoms. Every run is a single point at a structure that r²SCAN relaxed in our DFT code, in a cell that a learned potential had quenched. A defect's structure is a minimum from a search about one site. It needn't be the lowest there, nor its charge the stable one. The cell has one defect for about 100 O, and a uniform background cancels any charge. Its O are matched to the perfect film's by the least movement, which also names any vacant site, and a distance from the defect is from the nearest of that site and its H. r²SCAN and LAK are meta-GGAs, and HSE06 is a screened hybrid. A hyperfine coupling, as ESR or ENDOR sees it, is between the cell's one unpaired electron and a nucleus, with the atoms at rest, scalar relativity and no spin–orbit coupling. It has an isotropic (Fermi contact) part and a dipolar one, and its principal values include both. The core's polarisation is included for O, and left out for the metals. The nuclear g-factors are 5.586 for ¹H, −0.758 for ¹⁷O, 1.231 for ¹¹⁵In, 1.344 for ⁶⁹Ga and 0.350 for ⁶⁷Zn, from PySCF's table. An atom's spin is that within its own sphere, so the atoms' spins add up to less than one, and H's small sphere holds only about 37% of a neutral H atom's. The spread is the share of the atoms over which the spin lies, by the participation ratio of their spins' sizes. The pattern's standard deviation is that in field of all the ESR lines together, resolved splittings included, from the couplings of all the cell's In, Ga and H, taken as those isotopes, over all directions, at a g of 2 and in a much greater field. It isn't one line's width, and where one nucleus gives most of it, ESR may see separate lines. In, Ga and Zn count as bonded to O within 2.65, 2.35 and 2.5 Å, and to H within 2.45, 2.2 and 2.25, and H to O within 1.3. Such a form is almost never the stable one, and many sites have none. Of about 2,100, 99% lay over the mean of the two neighbouring charges in HSE06, and a neutral H atom by 1.7 to 3.2 eV. In eight small radicals in r²SCAN, each element's largest principal values were on average within 3% of those of PySCF with all electrons. In another, whose spin lies in a p orbital of O, r²SCAN's isotropic part there was 50% too large, and HSE06's 4%. At a Zn with spin in its d shell, the core's term that is left out can exceed the isotropic coupling. In six defects' cells in r²SCAN, four k-points moved the largest isotropic coupling by at most 3%, though in three the gap closed, so a larger cell, which wasn't tried, might not hold the electron so. LAK's and HSE06's values are at r²SCAN's structure, and would differ at their own. No second code has repeated a film. Against the largest principal values at ten nuclei, of interstitial Zn in ZnSe, H in CaF₂, muonium in MgO and the radicals ZnH, GaO and InO, HSE06's median miss was 5%, with eight within 30%, which passes our bars of 15% and three quarters. r²SCAN's was 5%, and LAK's 6%. But the only Ga and In among them, in GaO and InO, were 46 and 68% too small in HSE06, 30 and 44% in r²SCAN, and 10 and 12% in LAK. We found no measured coupling of a vacancy, or in a film."], "members": [{"member": "cell 1, site 135, In 16 (4 O)", "note": "Its form lies over another that a wider search found at its site.", "r²SCAN": 4864.0, "LAK": 4954.0, "HSE06": 5093.0}, {"member": "cell 1, site 135, from a later search, In 16 (4 O)", "note": "Its form is shallow in r²SCAN, and may ionise in a larger cell.", "r²SCAN": 4195.0, "LAK": 4230.0, "HSE06": 4387.0}, {"member": "cell 1, site 152, In 2 (3 O)", "note": "Its form lies over another that a wider search found at its site.", "r²SCAN": 1585.0, "LAK": 1628.0, "HSE06": 1784.0}, {"member": "cell 2, site 159, In 17 (5 O)", "note": "Its form is shallow in r²SCAN, and may ionise in a larger cell.", "r²SCAN": 2528.0, "LAK": 2419.0, "HSE06": 2717.0}, {"member": "cell 4, site 116, In 22 (4 O)", "note": "Its form lies over another that a wider search found at its site.", "r²SCAN": 6219.0, "LAK": 6302.0, "HSE06": 6527.0}, {"member": "cell 4, site 93, In 6 (4 O)", "r²SCAN": 3356.0, "LAK": 3317.0, "HSE06": 3535.0}, {"member": "cell 8, site 72, In 5 (4 O)", "r²SCAN": 2241.0, "LAK": 2088.0, "HSE06": 2368.0}], "agreement": {"margin": 10.0, "all methods": {"on_each_member's_sign": {"agree": 7, "disagree": 0}, "on_each_pair's_order": {"agree": 21, "disagree": 0}}, "LAK against r²SCAN": {"on_each_member's_sign": {"agree": 7, "disagree": 0}, "on_each_pair's_order": {"agree": 21, "disagree": 0}, "mean_difference": -7.14, "mean_absolute_difference_as_percent_of_the_mean_size": 2.2, "mean_absolute_difference_in_changes_between_members_as_percent_of_their_mean_size": 5.7}, "HSE06 against r²SCAN": {"on_each_member's_sign": {"agree": 7, "disagree": 0}, "on_each_pair's_order": {"agree": 21, "disagree": 0}, "mean_difference": 203.0, "mean_absolute_difference_as_percent_of_the_mean_size": 5.7, "mean_absolute_difference_in_changes_between_members_as_percent_of_their_mean_size": 3.1}}}, {"quantity": "⁶⁹Ga's isotropic coupling at the metal with the most spin at charge +1, in MHz", "methods_and_checks": ["Plane-wave PAW DFT in VASP 6.6.1, with the potentials In_d, Ga_d_GW, Zn, O and H, at 450 eV, in a periodic amorphous cell of about 72 metal atoms, made self-consistent at the one k-point (¼, ¼, ¼). Each run begins with a rough one in PBEsol, which in a charged cell gives a BRMIX warning, as it starts from neutral atoms. Every run is a single point at a structure that r²SCAN relaxed in our DFT code, in a cell that a learned potential had quenched. A defect's structure is a minimum from a search about one site. It needn't be the lowest there, nor its charge the stable one. The cell has one defect for about 100 O, and a uniform background cancels any charge. Its O are matched to the perfect film's by the least movement, which also names any vacant site, and a distance from the defect is from the nearest of that site and its H. r²SCAN and LAK are meta-GGAs, and HSE06 is a screened hybrid. A hyperfine coupling, as ESR or ENDOR sees it, is between the cell's one unpaired electron and a nucleus, with the atoms at rest, scalar relativity and no spin–orbit coupling. It has an isotropic (Fermi contact) part and a dipolar one, and its principal values include both. The core's polarisation is included for O, and left out for the metals. The nuclear g-factors are 5.586 for ¹H, −0.758 for ¹⁷O, 1.231 for ¹¹⁵In, 1.344 for ⁶⁹Ga and 0.350 for ⁶⁷Zn, from PySCF's table. An atom's spin is that within its own sphere, so the atoms' spins add up to less than one, and H's small sphere holds only about 37% of a neutral H atom's. The spread is the share of the atoms over which the spin lies, by the participation ratio of their spins' sizes. The pattern's standard deviation is that in field of all the ESR lines together, resolved splittings included, from the couplings of all the cell's In, Ga and H, taken as those isotopes, over all directions, at a g of 2 and in a much greater field. It isn't one line's width, and where one nucleus gives most of it, ESR may see separate lines. In, Ga and Zn count as bonded to O within 2.65, 2.35 and 2.5 Å, and to H within 2.45, 2.2 and 2.25, and H to O within 1.3. Such a form is almost never the stable one, and many sites have none. Of about 2,100, 99% lay over the mean of the two neighbouring charges in HSE06, and a neutral H atom by 1.7 to 3.2 eV. In eight small radicals in r²SCAN, each element's largest principal values were on average within 3% of those of PySCF with all electrons. In another, whose spin lies in a p orbital of O, r²SCAN's isotropic part there was 50% too large, and HSE06's 4%. At a Zn with spin in its d shell, the core's term that is left out can exceed the isotropic coupling. In six defects' cells in r²SCAN, four k-points moved the largest isotropic coupling by at most 3%, though in three the gap closed, so a larger cell, which wasn't tried, might not hold the electron so. LAK's and HSE06's values are at r²SCAN's structure, and would differ at their own. No second code has repeated a film. Against the largest principal values at ten nuclei, of interstitial Zn in ZnSe, H in CaF₂, muonium in MgO and the radicals ZnH, GaO and InO, HSE06's median miss was 5%, with eight within 30%, which passes our bars of 15% and three quarters. r²SCAN's was 5%, and LAK's 6%. But the only Ga and In among them, in GaO and InO, were 46 and 68% too small in HSE06, 30 and 44% in r²SCAN, and 10 and 12% in LAK. We found no measured coupling of a vacancy, or in a film."], "members": [{"member": "cell 1, site 152, from a later search, Ga 52 (3 O)", "r²SCAN": 1366.0, "LAK": 1366.0, "HSE06": 1383.0}, {"member": "cell 1, site 165, Ga 36 (3 O)", "note": "Its form is shallow in r²SCAN, and may ionise in a larger cell.", "r²SCAN": 2445.0, "LAK": 2603.0, "HSE06": 2540.0}, {"member": "cell 2, site 131, Ga 37 (3 O)", "r²SCAN": 1074.0, "LAK": 1113.0, "HSE06": 1064.0}, {"member": "cell 2, site 164, Ga 46 (3 O)", "r²SCAN": 955.0, "LAK": 977.0, "HSE06": 941.0}, {"member": "cell 2, site 166, Ga 56 (3 O)", "r²SCAN": 2030.0, "LAK": 2106.0, "HSE06": 2059.0}, {"member": "cell 3, site 121, Ga 48 (3 O)", "r²SCAN": 1899.0, "LAK": 1992.0, "HSE06": 1931.0}, {"member": "cell 3, site 99, Ga 62 (3 O)", "note": "Its form is shallow in r²SCAN, and may ionise in a larger cell.", "r²SCAN": 2688.0, "LAK": 2871.0, "HSE06": 2835.0}, {"member": "cell 4, site 100, Ga 38 (3 O)", "r²SCAN": 1261.0, "LAK": 1263.0, "HSE06": 1228.0}, {"member": "cell 4, site 116, from a later search, Ga 69 (3 O)", "r²SCAN": 1382.0, "LAK": 1388.0, "HSE06": 1352.0}, {"member": "cell 4, site 120, Ga 37 (3 O)", "r²SCAN": 1519.0, "LAK": 1553.0, "HSE06": 1522.0}, {"member": "cell 5, site 73, Ga 40 (3 O)", "r²SCAN": 2673.0, "LAK": 2905.0, "HSE06": 2727.0}, {"member": "cell 5, site 87, Ga 69 (3 O)", "r²SCAN": 1495.0, "LAK": 1526.0, "HSE06": 1497.0}, {"member": "cell 6, site 135, Ga 69 (3 O)", "note": "Its form is shallow in r²SCAN, and may ionise in a larger cell.", "r²SCAN": 799.0, "LAK": 788.0, "HSE06": 816.0}, {"member": "cell 6, site 160, Ga 47 (3 O)", "r²SCAN": 2123.0, "LAK": 2187.0, "HSE06": 2160.0}, {"member": "cell 6, site 169, Ga 53 (3 O)", "r²SCAN": 1597.0, "LAK": 1644.0, "HSE06": 1628.0}, {"member": "cell 6, site 92, Ga 32 (3 O)", "r²SCAN": 1144.0, "LAK": 1153.0, "HSE06": 1169.0}, {"member": "cell 7, site 105, Ga 68 (3 O)", "note": "Its form is shallow in r²SCAN, and may ionise in a larger cell.", "r²SCAN": 3189.0, "LAK": 3392.0, "HSE06": 3324.0}, {"member": "cell 7, site 131, Ga 43 (3 O)", "r²SCAN": 1440.0, "LAK": 1474.0, "HSE06": 1416.0}, {"member": "cell 7, site 89, Ga 70 (4 O)", "r²SCAN": 1480.0, "LAK": 1508.0, "HSE06": 1526.0}, {"member": "cell 8, site 115, Ga 59 (3 O)", "r²SCAN": 1318.0, "LAK": 1324.0, "HSE06": 1287.0}, {"member": "cell 8, site 95, Ga 41 (4 O)", "note": "Its form is shallow in r²SCAN, and may ionise in a larger cell.", "r²SCAN": 3832.0, "LAK": 4059.0, "HSE06": 4036.0}], "agreement": {"margin": 10.0, "all methods": {"on_each_member's_sign": {"agree": 21, "disagree": 0}, "on_each_pair's_order": {"agree": 206, "disagree": 3, "too_close_to_tell": 1}}, "LAK against r²SCAN": {"on_each_member's_sign": {"agree": 21, "disagree": 0}, "on_each_pair's_order": {"agree": 209, "disagree": 1}, "mean_difference": 70.6, "mean_absolute_difference_as_percent_of_the_mean_size": 4.0, "mean_absolute_difference_in_changes_between_members_as_percent_of_their_mean_size": 10.0}, "HSE06 against r²SCAN": {"on_each_member's_sign": {"agree": 21, "disagree": 0}, "on_each_pair's_order": {"agree": 207, "disagree": 2, "too_close_to_tell": 1}, "mean_difference": 34.9, "mean_absolute_difference_as_percent_of_the_mean_size": 2.7, "mean_absolute_difference_in_changes_between_members_as_percent_of_their_mean_size": 7.9}}}]}